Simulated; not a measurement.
{"formula": "V3MoSe8", "space_group": "Pm", "property": "band gap", "method": {"name": "HSE06, without phonons or spin–orbit coupling", "program": "dft", "known_error": "In our tests HSE06 left no gap in two magnets that are measured to have one of about 1 eV or more."}, "notes": ["The calculation keeps the crystal's symmetry, so it could miss a gap that needs orbitals or charges to order, or atoms to pair.", "The remaining notes are on the crystal's structure and ground state.", "Without a U, r²SCAN+rVV10 can turn an insulating sulfide or selenide with moments into a metal, as r²SCAN did GaV₄S₈ in our tests, though most such metals had no gap in HSE06 either.", "r²SCAN+rVV10 can give a metal moments that are too large, or that the real one lacks, and can choose the wrong order."], "caution": "The crystal's structure or ground state is in some doubt; see the notes after the results.", "values": {"band_gap_eV": 0.0}, "structure": {"cell": {"a": 5.782, "b": 3.322, "c": 12.896, "beta": 98.65}, "sites": [["V", "1a", 0, 0, 0], ["V", "1a", 0.4941, 0, 0.499], ["V", "1b", 0.4999, 0.5, 0.9998], ["Mo", "1b", 0.0028, 0.5, 0.4991], ["Se", "1a", 0.2912, 0, 0.8755], ["Se", "1a", 0.3744, 0, 0.1236], ["Se", "1a", 0.7869, 0, 0.3726], ["Se", "1a", 0.8717, 0, 0.6255], ["Se", "1b", 0.2966, 0.5, 0.3727], ["Se", "1b", 0.3813, 0.5, 0.6251], ["Se", "1b", 0.7915, 0.5, 0.8758], ["Se", "1b", 0.8746, 0.5, 0.1239]], "relaxed_in": "r²SCAN+rVV10", "starting_structure": "a guess, made by putting other elements into another crystal's structure, and relaxing or resizing it with learned potentials"}, "ground_state": {"method": "r²SCAN+rVV10", "program": "dft", "energy_above_hull_meV_per_atom": 24, "band_gap_eV": 0.0, "magnetic_order": "ferromagnetic", "kind_of_order_is_decided_in_this_method": false}, "notes_on_the_results": {"notes": ["It isn't counted as a half-metal in HSE06: the majority spin has a gap of 0.45 eV, but the Fermi level lies at or beyond its lower edge.", "The remaining notes are on the crystal's structure and ground state.", "The magnetic order is undecided, since the lowest states are too close to rank with confidence."]}, "run_times": {"this_property": ["HSE06 single point with band energies, 2 runs (12 atoms, 70 k-points, bands at 12 k-points, spin-polarised): 2.0 to 2.7 min each on 16 vCPUs (AMD EPYC).", "PBEsol+U single point, 3 runs (12 atoms, 15 k-points, spin-polarised): 12 to 18 s each on 4 vCPUs (AMD EPYC), summing to 44 s.", "PBEsol+U search for the lowest filling of the orbitals (12 atoms, 15 k-points, spin-polarised, light settings): 4.9 min on 4 vCPUs (AMD EPYC).", "PBEsol+U single point (12 atoms, 15 k-points, spin-polarised): 31 s on 4 vCPUs (AMD EPYC).", "Together these used 1.7 vCPU-hours."]}}